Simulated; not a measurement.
{"formula": "LaAgSe2", "space_group": "P2_1/c", "property": "relaxed structure and formation energy", "method": {"name": "r²SCAN+rVV10", "program": "dft", "known_error": "On compounds with a large volume per atom in our tests, it missed measured formation enthalpies by 0.06 eV per atom and volumes by 1.7% on average. Its competing phases and elements may have used any of our builds. Put on one zero, their energies agreed within 0.13 meV per atom in nine of ten, but about one magnetic run in fifty ended in another state."}, "notes": ["A learned potential took the relaxation's first steps, and DFT finished it. No distortion of lower symmetry was looked for, except any that an order of spins or orbitals brings, so the crystal may be unstable against one.", "The hull is built from a list of measured and predicted phases of these elements, in the same method. Most of those were relaxed by a learned potential and then loosely by DFT, which in a few left the potential's cell as it was.", "In our tests the cohesive energies of 22 transition metals missed by 0.4 eV per atom on average, and a compound carries its elements' errors in proportion.", "A label such as Se1 counts that element's sites, in the structure's order.", "The formation energy is relative to fcc Ag, double hcp La and trigonal Se.", "r²SCAN+rVV10 puts Cu's and Ag's filled d levels too high, so such a compound's gap is typically 0.6 to 1.1 eV too narrow, and can close."], "values": {"formation_energy_eV_per_atom": -1.533, "energy_above_hull_meV_per_atom": 0, "cohesive_energy_eV_per_atom": 4.73, "band_gap_eV": 1.34, "gap_is_direct": true, "least_direct_gap_eV": 1.34, "density_g_per_cm3": 6.74, "volume_Å3_per_atom": 24.92, "magnetic_order": "none", "dimensions_of_bonding": 3, "is_polar": false, "nearest_neighbours_Å": {"Ag–Se": 2.6, "La–Se": 3.03}, "neighbours": {"Ag": "4 Se at 2.60 to 2.77 Å, 1 Ag at 2.81 Å and 3 La (1 at 3.47, 1 at 3.59 and 1 at 3.65 Å) [AgSe₄ tetrahedron, angles 101 to 119°]", "La": "7 Se at 3.03 to 3.19 Å and 3 Ag (1 at 3.47, 1 at 3.59 and 1 at 3.65 Å)", "Se1": "3 Ag (1 at 2.60, 1 at 2.71 and 1 at 2.77 Å) and 3 La (1 at 3.11, 1 at 3.15 and 1 at 3.19 Å)", "Se2": "1 Ag at 2.61 Å and 4 La at 3.03 to 3.10 Å"}, "lowest_mixture_of_other_formulas": [{"formula": "La10Se19", "space_group": "P4_2/n", "share_of_atoms": 0.725, "formation_energy_eV_per_atom": -2.102, "structure_is_from": "the Materials Project"}, {"formula": "Ag", "share_of_atoms": 0.2}, {"formula": "Ag2Se", "space_group": "P2_12_12_1", "share_of_atoms": 0.075, "formation_energy_eV_per_atom": -0.125, "structure_is_from": "the Materials Project"}], "energy_above_that_mixture_meV_per_atom": 0}, "structure": {"cell": {"a": 7.015, "b": 7.709, "c": 7.458, "beta": 98.64}, "sites": [["Ag", "4e", 0.0821, 0.1635, 0.0457], ["La", "4e", 0.306, 0.5474, 0.2017], ["Se", "4e", 0.104, 0.6057, 0.794], ["Se", "4e", 0.4343, 0.2312, 0.9945]], "relaxed_in": "r²SCAN+rVV10", "before_relaxation": {"source": "a calculated one from the Alexandria database", "space_group": "P2_1/c", "cell": {"a": 7.097, "b": 7.762, "c": 7.52, "beta": 98.75}, "sites": [["Ag", "4e", 0.0861, 0.1641, 0.0444], ["La", "4e", 0.3046, 0.5468, 0.2017], ["Se", "4e", 0.1019, 0.6071, 0.7953], ["Se", "4e", 0.4379, 0.2322, 0.9959]]}}, "notes_on_the_results": {"notes": ["Through its 4 Se, Ag shares edges with 1 Ag and 4 La, and corners with 4 Ag (Ag–Se–Ag 96 to 147°) and 5 La. Through its 7 Se, La shares edges with 4 Ag and 7 La, and corners with 5 Ag and 4 La.", "Learned potentials relaxed some other structures of this formula and put them higher, and DFT didn't calculate them. The nearest are in space groups P2_12_12_1 and I4_1md, and are estimated to lie about 60 and 90 meV per atom higher.", "The relaxed crystal is itself among the listed phases, one built by analogy with a form of LaCuSe₂.", "No moments survive from a start with parallel spins.", "The band gap is direct, at Γ."]}, "run_times": {"relaxation_and_ground_state": ["The learned potential PET-MAD, first guess at the structure, which DFT may not use (16 atoms): 11 s on 4 vCPUs (Intel Xeon).", "r²SCAN+rVV10 single point (16 atoms, 24 k-points, spin-polarised): 25 s on 4 vCPUs (AMD EPYC).", "r²SCAN+rVV10 single point (16 atoms, 96 k-points): 12 s on 16 vCPUs (AMD EPYC).", "r²SCAN+rVV10 relaxation (16 atoms, 24 k-points, 6 steps): 11 s on 16 vCPUs (AMD EPYC).", "r²SCAN+rVV10 single point with band energies (16 atoms, 24 k-points, bands at 80 k-points): 20 s on 16 vCPUs (AMD EPYC).", "r²SCAN+rVV10 single point with band energies (16 atoms, 24 k-points, bands at 5 k-points): 18 s on 4 vCPUs (AMD EPYC).", "Together these used 15 vCPU-minutes."]}}